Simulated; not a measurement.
{"material": "amorphous La₂Si₂O₇", "defect": "interstitial Mg", "method": "These results are calculated by density functional theory, in the hybrid HSE06 unless a key names another functional. The film is modelled by 6 periodic cells, with no surface, which were chosen from 8 for a low energy, a wide gap and few dangling bonds. First the learned potential PET-MAD-S 1.6 quenched them from the melt at about 70 K/ps, with springs to keep hot anions from pairing. r²SCAN then aged each by keeping whichever of over 100 local disturbances lowered it, and r²SCAN+rVV10 relaxed it to zero stress. Plain r²SCAN then relaxed its atoms once more. Each site is a random hollow of a cell. The film only relaxes about the defect, and isn't melted or annealed with it, so an impurity that was there during growth may be bonded otherwise. The search can move the defect by a bond or more, and to another place at each charge. Our plane-wave PAW DFT code relaxed each charge at fixed volume and spin, first in r²SCAN (500 eV) from distorted starts and from the neighbouring charges' structures, and then in HSE06 (450 eV) from the best of those, at Γ. Spin–orbit coupling and zero-point motion are left out. Charged cells have Kumagai and Oba's correction, and vertical levels that of Gake et al., both in our own code, with the film's dielectric constants from perturbation theory in r²SCAN, at Γ in one to three of its cells. A carrier that is trapped away from the defect gets a point charge of its own, even in a neutral cell. Where such a neutral has one pair and no spin, the defect's point charge is shifted by the dipole of the ions' moves. With a distant carrier the correction is rough, and can be off by more than the error stated below.", "known_error": "In our tests, mostly on vacancies, H and main-group guests in oxides and nitrides, a site's thermodynamic level in HSE06 moved by 0.05 eV in VASP at the same structures (root mean square), by 0.2 in a cell four times as large, and by 0.2 with 60% more starts, which moved a mean of six sites by 0.1. Most hardly moved, and a few by 1 eV or more. Those starts moved HSE06's vertical levels by 0.4 eV, and formation energies in both HSE06 and r²SCAN by 0.2, apart from two sites in Si₃N₄. Where we compared them, HSE06's gaps of such cells lay from about 1.5 eV under measured ones (SiO₂ and AlN) to about 1 over (Nb₂O₅), so whether a level near an edge is in a real film's gap isn't settled.", "check_against_measurements": "In HSE06, eleven vertical levels in amorphous oxides were 0.9 eV from measured absorption, photoemission and detrapping energies (root mean square), which misses our bar of 0.6, though an absorption also has the attraction that these leave out. The error in a change was 1.2 eV, against 2.1 for predicting none. HSE06's thermodynamic levels in two silicate glasses failed against redox potentials in melts: under 80% of pairs were in order, and changes were worse than predicting none. A melt compensates each charge and these cells don't, and the errors follow the defect's charge, by about 1 eV for each unit.", "definitions": "A level is the Fermi level at which two relaxed charges are equal in energy, whatever barrier lies between them. A vertical level keeps the atoms of its first charge, and has no attraction between electron and hole. Each method's edges are its own highest filled and lowest empty levels of the same cell with nothing added. They can be tail states, and they and the film's own traps can lie on the miscoordinated atoms that a fast quench leaves. U is the level at which a charge gains an electron less that at which it loses one. It is given only at sites where every carrier is on or beside the defect, and the spin on the Mg changes in both steps with no bond between anions made or broken, so its mean needn't be the difference of the mean levels. A carrier counts as spread if under about half of it lies in a sphere of 15 atoms' volume. So small a cell can't hold a shallow, hydrogen-like state. A state with no unpaired electron is spin-restricted. Each method has its own state of each charge, which is the lowest that it found before any correction, except that one with a spread carrier has to be 0.7 eV lower to count, and one with a carrier trapped elsewhere 0.5 eV. Charges that weren't tried can be lower, as the film itself can trap further carriers. A bond is any contact within 0.45 Å of the covalent radii's sum that no third atom bridges at over 80°. But two cations, or two anions, that have two N or O neighbours in common count as bonded only if they share a filled orbital near the gap. Formation energies have the Fermi level at the method's own valence edge, and exchange atoms with hcp Mg. They leave out what the glass itself gained, where undoing the defect shows a gain. If the Mg held all the change, its formal valence would be the charge.", "charges_tried": ["+2", "+1", "0"], "sites": 6, "levels": [{"charges": "+2/+1", "above_valence_edge_in_hse06_ev": {"mean": 4.77, "standard_deviation": 0.42, "sites": 6}, "below_conduction_edge_in_hse06_ev": {"mean": 1.06, "standard_deviation": 0.25, "sites": 6}, "above_valence_edge_by_site_in_hse06_ev": [5.4, 4.98, 4.65, 4.49, 4.2, 4.93], "above_valence_edge_where_all_carriers_are_on_or_beside_the_defect_in_hse06_ev": {"mean": 4.87, "standard_deviation": 0.4, "sites": 4}, "above_valence_edge_in_r2scan_ev": {"mean": 3.91, "standard_deviation": 0.35, "sites": 6}, "notes_on_hse06": ["At 2 of the 6 sites a carrier lies mainly on the film's atoms beyond the defect's first neighbours at charge +1, in a trap that the film has anyway or that the defect made."]}, {"charges": "+1/0", "above_valence_edge_in_hse06_ev": {"mean": 4.47, "standard_deviation": 0.33, "sites": 6}, "below_conduction_edge_in_hse06_ev": {"mean": 1.37, "standard_deviation": 0.37, "sites": 6}, "above_valence_edge_by_site_in_hse06_ev": [4.4, 4.65, 4.34, 5.02, 4.06, 4.33], "above_valence_edge_where_all_carriers_are_on_or_beside_the_defect_in_hse06_ev": {"mean": 4.56, "standard_deviation": 0.4, "sites": 3}, "above_valence_edge_in_r2scan_ev": {"mean": 3.77, "standard_deviation": 0.18, "sites": 6}, "notes_on_hse06": ["At 2 of the 6 sites a carrier lies mainly on the film's atoms beyond the defect's first neighbours at charge +1, in a trap that the film has anyway or that the defect made.", "At 1 of the 6 sites a carrier lies mainly on the film's atoms beyond the defect's first neighbours at charge 0, in a trap that the film has anyway or that the defect made."]}, {"charges": "+2/0", "above_valence_edge_in_hse06_ev": {"mean": 4.62, "standard_deviation": 0.28, "sites": 6}, "below_conduction_edge_in_hse06_ev": {"mean": 1.21, "standard_deviation": 0.19, "sites": 6}, "above_valence_edge_by_site_in_hse06_ev": [4.9, 4.82, 4.49, 4.75, 4.13, 4.63], "above_valence_edge_where_all_carriers_are_on_or_beside_the_defect_in_hse06_ev": {"mean": 4.56, "standard_deviation": 0.27, "sites": 5}, "above_valence_edge_in_r2scan_ev": {"mean": 3.84, "standard_deviation": 0.23, "sites": 6}, "notes_on_hse06": ["At 1 of the 6 sites a carrier lies mainly on the film's atoms beyond the defect's first neighbours at charge 0, in a trap that the film has anyway or that the defect made."]}], "vertical_levels": [{"from_charge": "+1", "to_charge": "+2", "above_valence_edge_in_hse06_ev": {"mean": 2.96, "standard_deviation": 0.28, "sites": 4}, "below_conduction_edge_in_hse06_ev": {"mean": 2.94, "standard_deviation": 0.19, "sites": 4}, "above_valence_edge_by_site_in_hse06_ev": [3.35, null, 2.79, 2.97, null, 2.73], "notes_on_hse06": ["At 2 of the 6 sites there is no value, as a carrier lay away from the defect, the orbital nearest the gap wasn't the defect's, the changed state wasn't found on it, or a calculation failed. Any mean leaves such sites out."]}, {"from_charge": "0", "to_charge": "+1", "above_valence_edge_in_hse06_ev": {"mean": 2.54, "standard_deviation": 0.99, "sites": 5}, "below_conduction_edge_in_hse06_ev": {"mean": 3.23, "standard_deviation": 0.95, "sites": 5}, "above_valence_edge_by_site_in_hse06_ev": [null, 2.28, 3.07, 3.96, 1.43, 1.95], "notes_on_hse06": ["At 1 of the 6 sites there is no value, as a carrier lay away from the defect, the orbital nearest the gap wasn't the defect's, the changed state wasn't found on it, or a calculation failed. Any mean leaves such sites out."]}], "u_by_charge_in_hse06_ev": {"+1": {"mean": -0.13, "standard_deviation": 0.59, "sites": 3}}, "states_in_hse06": [{"charge": "+2", "sites_where_it_is_the_lowest_of_the_charges_tried_somewhere_in_the_gap": 6, "sites_by_unpaired_electrons": {"0": 6}, "bonds_of_the_added_Mg": {"O": {"mean_number": 4.7, "mean_length_angstrom": 2.05}}, "formation_energy_in_r2scan_ev": {"mean": -6.74, "standard_deviation": 0.45, "sites": 6}}, {"charge": "+1", "sites_by_where_its_carriers_lie": {"on or beside the defect": 4, "some trapped elsewhere in the film": 2}, "sites_where_it_is_the_lowest_of_the_charges_tried_somewhere_in_the_gap": 1, "sites_by_unpaired_electrons": {"1": 6}, "sites_by_element_with_most_spin": {"Mg": 4, "La": 2}, "the_guests_spin_and_bonds_are_of": "the 4 of these sites with no carrier elsewhere", "spin_on_the_added_Mg_where_the_state_has_unpaired_electrons": {"mean": 0.37, "standard_deviation": 0.05, "sites": 4}, "bonds_of_the_added_Mg": {"O": {"mean_number": 3.8, "mean_length_angstrom": 2.11}, "La": {"mean_number": 0.5, "mean_length_angstrom": 3.39}}, "formation_energy_in_r2scan_ev": {"mean": -2.83, "standard_deviation": 0.45, "sites": 6}}, {"charge": "0", "sites_by_where_its_carriers_lie": {"on or beside the defect": 5, "some trapped elsewhere in the film": 1}, "sites_where_it_is_the_lowest_of_the_charges_tried_somewhere_in_the_gap": 6, "sites_by_unpaired_electrons": {"0": 6}, "the_guests_spin_and_bonds_are_of": "the 5 of these sites with no carrier elsewhere", "bonds_of_the_added_Mg": {"O": {"mean_number": 3.6, "mean_length_angstrom": 2.1}, "La": {"mean_number": 0.8, "mean_length_angstrom": 3.32}, "Si": {"mean_number": 0.6, "mean_length_angstrom": 2.65}}, "formation_energy_in_r2scan_ev": {"mean": 0.94, "standard_deviation": 0.44, "sites": 6}}], "film": {"cells": 6, "atoms_in_a_cell": {"La": 20, "O": 70, "Si": 20}, "atoms_of_all_its_cells_by_number_of_bonds_in_r2scan": {"La": {"6": 12, "7": 42, "8": 59, "9": 7}, "O": {"2": 26, "3": 247, "4": 147}, "Si": {"4": 120}}, "density_in_r2scan_rvv10_g_per_cm3": 4.7, "static_dielectric_constant_in_r2scan": 13.55, "electronic_dielectric_constant_in_r2scan": 3.26, "gap_in_hse06_ev": 5.83, "gap_in_r2scan_ev": 4.61, "cells_found_to_trap_one_hole_stably_with_nothing_added_in_hse06": "6 of 6", "level_of_that_hole_above_valence_edge_in_hse06_ev": {"mean": 1.02, "standard_deviation": 0.19, "sites": 6}, "cells_found_to_trap_one_electron_stably_with_nothing_added_in_hse06": "6 of 6", "level_of_that_electron_above_valence_edge_in_hse06_ev": {"mean": 5.15, "standard_deviation": 0.28, "sites": 6}}, "run_times": ["a batch of r²SCAN relaxations in our DFT code, 110 runs (110 to 111 atoms): 13 to 750 s each on 16 vCPUs (AMD EPYC, Intel Xeon).", "a batch of HSE06 relaxations in our DFT code, 38 runs (110 to 111 atoms): 51 to 594 s each on 16 vCPUs (AMD EPYC, Intel Xeon).", "a batch of HSE06 single points in our DFT code, 6 runs (111 atoms): 51 to 134 s each on 16 vCPUs (AMD EPYC).", "a further HSE06 relaxation in our DFT code, 2 runs (111 atoms): 96 to 564 s each on 16 vCPUs (Intel Xeon)."]}